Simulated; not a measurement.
{"formula": "Eu2SiO3Cl2", "space_group": "I4/m", "property": "relaxed structure and formation energy", "method": {"name": "r²SCAN", "program": "dft", "known_error": "On oxides and halides in our tests, it missed measured formation enthalpies by 0.07 eV per atom and volumes by 1% on average. Its competing phases and elements may have used one too. Put on one zero, their energies agreed within 0.13 meV per atom in nine of ten, but about one magnetic run in fifty ended in another state."}, "notes": ["A learned potential took the relaxation's first steps, and DFT finished it. No distortion of lower symmetry was looked for, except any that an order of spins or orbitals brings, so the crystal may be unstable against one.", "The hull is built from a list of measured and predicted phases of these elements, in the same method. Most of those were relaxed by a learned potential and then loosely by DFT, which in a few left the potential's cell as it was.", "A label such as O1 counts that element's sites, in the structure's order.", "Our list of phases has no other structure of this formula, so none was compared.", "r²SCAN can make the volume of a compound of divalent Eu 5% too small.", "r²SCAN can choose the wrong magnetic order, or give one to a crystal that really has none."], "values": {"formation_energy_eV_per_atom": -3.056, "energy_above_hull_meV_per_atom": 0, "cohesive_energy_eV_per_atom": 5.57, "band_gap_eV": 0.98, "gap_is_direct": true, "least_direct_gap_eV": 0.98, "density_g_per_cm3": 5.08, "volume_Å3_per_atom": 18.43, "magnetic_order": "ferromagnetic", "kind_of_order_is_decided_in_this_method": true, "net_moment_μB_per_formula_unit": 14.0, "dimensions_of_bonding": 3, "is_polar": false, "nearest_neighbours_Å": {"Si–O": 1.6, "Eu–O": 2.47, "Eu–Cl": 2.94}, "neighbours": {"Eu": "4 O at 2.47 to 2.78 Å, 5 Cl at 2.94 to 3.59 Å and 2 Si at 3.30 and 3.34 Å", "Si": "4 O (2 at 1.60 and 2 at 1.65 Å) [SiO₄ tetrahedron, angles 106 to 121°]", "O1": "2 Si at 1.65 Å (160° apart) and 2 Eu at 2.78 Å", "O2": "1 Si at 1.60 Å and 3 Eu (1 at 2.47, 1 at 2.57 and 1 at 2.63 Å)", "Cl1 and Cl2": "4 Eu at 2.94 Å", "Cl3": "6 Eu (2 at 2.97, 2 at 3.31 and 2 at 3.59 Å)"}, "shortest_distances_of_other_pairs_Å": {"Si–Si": 3.25, "Eu–Eu": 3.77}, "lowest_mixture_of_other_formulas": [{"formula": "EuSiO3", "space_group": "C2/c", "share_of_atoms": 0.625, "formation_energy_eV_per_atom": -3.201, "structure_is_by_analogy": true}, {"formula": "EuCl2", "space_group": "P4/n", "share_of_atoms": 0.375, "formation_energy_eV_per_atom": -2.755, "structure_is_by_analogy": true}], "energy_above_that_mixture_meV_per_atom": -22}, "measured": ["Measured at an unlisted temperature: a = 11.187 Å and c = 9.526 Å (Jacobsen et al., Zeitschrift für anorganische und allgemeine Chemie 620, 451, 1994; COD 1535962). The relaxed volume is 1.1% smaller. In the measured cell, the relaxed fractional coordinates put every atom within 0.04 Å of its measured place.", "Measured: volume 18.63 Å³/atom (diffraction)."], "structure": {"cell": {"a": 11.147, "c": 9.49}, "sites": [["Eu", "16i", 0.082, 0.2503, 0.2274], ["Si", "8h", 0.3171, 0.4042, 0], ["O", "8h", 0.3357, 0.5512, 0], ["O", "16i", 0.1282, 0.7542, 0.353], ["Cl", "4d", 0, 0.5, 0.25], ["Cl", "4e", 0, 0, 0.204], ["Cl", "8h", 0.1012, 0.7491, 0]], "relaxed_in": "r²SCAN", "before_relaxation": {"source": "a measured one from the Crystallography Open Database", "space_group": "I4/m", "cell": {"a": 11.187, "c": 9.526}, "sites": [["Eu", "16i", 0.0818, 0.2512, 0.2282], ["Si", "8h", 0.3179, 0.4044, 0], ["O", "8h", 0.3372, 0.5513, 0], ["O", "16i", 0.1272, 0.7551, 0.354], ["Cl", "4d", 0, 0.5, 0.25], ["Cl", "4e", 0, 0, 0.201], ["Cl", "8h", 0.1014, 0.746, 0]]}}, "notes_on_the_results": {"notes": ["Its formula gives only the ratio of its atoms. Judged by their distances, some form Si4O12 groups.", "Through its 4 O and 5 Cl, Eu shares faces with 5 Eu, edges with 2 Eu and 2 Si, and corners with 8 Eu and 1 Si. Through its 4 O, Si shares edges with 4 Eu, and corners with 2 Eu and 2 Si (Si–O–Si 160°).", "The formation energy is relative to distorted bcc Eu (antiferromagnetic in r²SCAN), diamond Si, O₂ molecules and Cl₂ molecules.", "The relaxed crystal is itself among the listed phases, one from the Materials Project, and the Materials Project or the COD lists a sample in its space group.", "The band gap is direct, at Γ. Both edges of the gap belong to the majority spin. r²SCAN puts europium's filled 4f states too high, so the real gap may be much wider than r²SCAN's."]}, "run_times": {"relaxation_and_ground_state": ["The learned potential PET-OMat, first guess at the structure, which DFT may not use (32 atoms): 12 s on 4 vCPUs (Intel Xeon).", "r²SCAN single point, 32 runs (spin-polarised): from 13 s (32 atoms, 32 k-points, light settings) to 1.9 min (32 atoms, 4×4×4 k-mesh) on 16 vCPUs (AMD EPYC), summing to 21 min.", "r²SCAN relaxation (32 atoms, 32 k-points, spin-polarised, 5 steps): 31 s on 16 vCPUs (AMD EPYC).", "r²SCAN single point with band energies, 2 runs (32 atoms, 4×4×4 k-mesh, spin-polarised): 24 s (bands at 3 k-points) and 58 s (bands at 43 k-points) on 16 vCPUs (AMD EPYC).", "Together these used 6.2 vCPU-hours."]}}